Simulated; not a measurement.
{"formula": "CaRuGe3", "space_group": "I4mm", "property": "Bader charges", "method": {"name": "r²SCAN, with Bader's analysis of the density", "program": "our DFT code", "known_error": "In our tests on over 100 crystals, our DFT code's and VASP's mean charges of an element differed by 0.01 e in the median, and by about 0.3 e at most, in perchlorates, where our DFT code's match a calculation with all the electrons."}, "notes": ["Sites are numbered by element in the order of the structure's list, and are given only where an element's atoms differ by 0.05 e or more.", "A Bader charge is not an oxidation state: in a salt it's usually smaller, and in an alloy it also counts how the atoms share the space.", "Our own script averages the atoms' charges, and gives any maximum of the density on a bond between two like atoms of a non-metal or metalloid to those atoms.", "Electrons between the atoms, as in an electride, count as an atom's unless the density has a maximum there."], "values": {"mean_charges_e": {"Ca": 1.42, "Ru": -0.79, "Ge": -0.21}, "charges_of_unlike_sites_e": {"Ge1": -0.39, "Ge2": -0.12}, "mean_basin_volumes_Å3": {"Ca": 14.1, "Ru": 21.7, "Ge": 20.5}}, "structure": {"cell": {"a": 4.388, "c": 10.086}, "sites": [["Ca", "2a", 0, 0, 0], ["Ru", "2a", 0, 0, 0.3477], ["Ge", "2a", 0, 0, 0.5807], ["Ge", "4b", 0, 0.5, 0.2434]], "relaxed_in": "r²SCAN", "starting_structure": "a calculated one from the Alexandria database"}, "ground_state": {"method": "r²SCAN", "program": "our DFT code", "energy_above_hull_meV_per_atom": 87, "magnetic_order": "none"}, "run_times": {"this_property": ["Our DFT code, r²SCAN single point with Bader charges (5 atoms, 972 k-points): 23 s on 4 vCPUs (AMD EPYC)."]}}